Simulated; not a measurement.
{"reaction": "Sc(OtBu)3 → Sc(OtBu)2 + OtBu", "what": "Loss of OtBu from tris(tert-butoxo)scandium as a radical, in the gas", "ligands": {"OtBu": "tert-butoxo"}, "about": "Each species is calculated as one uncharged molecule in vacuum, in its lowest form found, whatever its form in a real solid, liquid or vapour. Molecules are chosen to fill series, and some have never been made.", "series": ["Loss of OtBu from M(OtBu)3 as a radical, in the gas", "Loss of X from ScX3 as a radical, in the gas", "Loss of OtBu from Sc(OtBu)Z2 as a radical, in the gas"], "method": {"program": "The DFT code, in Gaussian basis sets, with all electrons and scalar relativity (X2C).", "structures": "Shapes, conformers and spins were searched with the learned potential OrbMol-v2. The lowest few of each spin were then relaxed in PBE0-D3(BJ), which also gave the harmonic vibrations. That used x2c-TZVPPall on C and H, and the energies' basis on other atoms.", "energies": "Single points on those structures, each with a search for lower electronic states, in x2c-TZVPPall (quadruple zeta from K on) with added diffuse functions, and with no counterpoise correction. Open shells are unrestricted, and so is a singlet where that lowers it. Each species has the spin that is lowest in ωB97M-V, which is the main method. ωB97M(2) is a double hybrid. Its second-order term can fail badly for a partly filled d shell, above all in the first row.", "CCSD(T)": "On restricted Hartree–Fock orbitals, in x2c-TZVPPall, plus MP2's change on going to x2c-QZVPPall with added diffuse functions. Hf to Hg instead have cc-pwCVTZ-PP and cc-pwCVQZ-PP, with core potentials. The valence is correlated, with any shells just under it, and the rest is frozen. It isn't extrapolated to a complete basis.", "thermal_terms": "An ideal gas at 1 bar, of rigid rotors with PBE0-D3(BJ)'s unscaled harmonic vibrations. The entropy of modes under about 100 cm⁻¹ is damped by Grimme's formula. Only one conformer counts, so entropies and free energies of floppy molecules are rough. All the methods share these terms, and the spin–orbit shift.", "charges_and_bond_orders": "Intrinsic charges and spin populations come from the DFT code's own form of intrinsic atomic orbitals, and bond orders are Wiberg–Mayer indices in similar orbitals.", "spin_orbit_coupling": "Only degenerate radicals' first-order lowering is counted, from their PBE0 orbitals, or for a free atom from the DFT code's built-in PBE atom."}, "check_against_measurements": "This reaction counts as unchecked, as the check had too few cases like it. On 30 measured transition metals' bond enthalpies (nearly all to F, Cl or methyl, and none of them to Zr or Hf), ωB97M-V is off by a mean of 18 kJ/mol (4.8%), and passes the marks that were set beforehand.", "check_of_the_search": "Of 139 random reactions that were searched again, with 2.5 times the effort and other random starts, 0 of 263 species and 2 of 32 saddles came out over 4 kJ/mol lower. The largest fall in a barrier was 41 kJ/mol (13%). The reaction enthalpies moved by a mean of 0.1 kJ/mol (0.04%). That leaves out 1 whose repeat hadn't ended.", "products_less_reactants": {"enthalpy_at_298_K_kJ_per_mol": {"ωB97M-V": 479.4, "PBE0-D3(BJ)": 460.1, "r²SCAN-D4": 458.7, "ωB97M(2)": 478.3, "CCSD(T)": 497.4}, "agreement": "The 5 values agree on its sign. They span 39 kJ/mol, or 8% of ωB97M-V's.", "its_parts_kJ_per_mol": {"ωB97M-V electronic energy": 488.0, "spin–orbit shift": -0.8, "PBE0-D3(BJ) zero-point energy": -6.9, "heating to 298 K": -0.9}, "PBE0-D3(BJ)_entropy_at_298_K_J_per_mol_K": 162, "ωB97M-V_Gibbs_energy_at_1_bar_kJ_per_mol": {"298 K": 431, "500 K": 395, "700 K": 358}, "D3(BJ)_dispersion's_part_of_PBE0's_value_kJ_per_mol": 9.2}, "the_broken_bond_in_PBE0-D3(BJ)": {"ligand": "OtBu", "distances_Å": {"Sc–O": 1.871}, "bond_order": 0.89, "relaxed_force_constant_N_per_m": 344, "ligand's_intrinsic_charge_e": -0.47, "ligand's_Bader_charge_e": -0.7, "electronic_energy_to_part_the_unrelaxed_fragments_kJ_per_mol": 482, "their_relaxation_afterwards_kJ_per_mol": {"the rest": -8, "the ligand": -5}}, "ceilings_on_the_rate": {"method": "A rough ceiling, as no path was searched: the equilibrium constant, times the rate at which the two products would rejoin if every collision of hard spheres 5 Å across did so, and at most kT/h. A barrier to rejoining, a change of spin or the need to line up makes the real rate lower, perhaps by powers of ten. It's the forward rate alone, in the high-pressure limit, so a small molecule at a reactor's pressure can be far slower, and a surface far faster. The rates aren't checked against measurements, and an error of 10 kJ/mol changes one 8-fold at 300 °C. The methods share their entropies, whose error can be tenfold too, and isn't in the spread.", "200 °C": {"log10_of_the_rate_per_s": {"ωB97M-V": -34.4, "PBE0-D3(BJ)": -32.3, "r²SCAN-D4": -32.1, "ωB97M(2)": -34.3, "CCSD(T)": -36.4}, "spread_across_methods_in_powers_of_ten": 4.3, "in_ωB97M-V": {"set_by": "the products' parting", "ΔH_kJ_per_mol": 478, "log10_of_the_prefactor_of_exp(−ΔH/RT)_per_s": 18.3}}, "300 °C": {"log10_of_the_rate_per_s": {"ωB97M-V": -25.1, "PBE0-D3(BJ)": -23.3, "r²SCAN-D4": -23.2, "ωB97M(2)": -25.0, "CCSD(T)": -26.7}, "spread_across_methods_in_powers_of_ten": 3.5, "in_ωB97M-V": {"set_by": "the products' parting", "ΔH_kJ_per_mol": 476, "log10_of_the_prefactor_of_exp(−ΔH/RT)_per_s": 18.3}}, "400 °C": {"log10_of_the_rate_per_s": {"ωB97M-V": -18.6, "PBE0-D3(BJ)": -17.1, "r²SCAN-D4": -16.9, "ωB97M(2)": -18.5, "CCSD(T)": -19.9}, "spread_across_methods_in_powers_of_ten": 3.0, "in_ωB97M-V": {"set_by": "the products' parting", "ΔH_kJ_per_mol": 475, "log10_of_the_prefactor_of_exp(−ΔH/RT)_per_s": 18.3}}}, "species": [{"species": "Sc(OtBu)3", "name": "tris(tert-butoxo)scandium", "formula": "C12H27O3Sc", "spin": "singlet", "starts_relaxed": {"by the learned potential": 48, "by DFT, until clearly higher": 2}, "in_PBE0-D3(BJ)": {"bonds_to_the_centre": [{"ligand": "OtBu", "count": 3, "distances_Å": {"Sc–O": 1.871}, "bond_order": 0.89, "relaxed_force_constant_N_per_m": 344, "ligand's_intrinsic_charge_e": -0.47}], "angles_degrees": {"O–Sc–O": [120]}, "centre's_charge_e": {"intrinsic": 1.41, "Bader": 2.1}, "dipole_moment_D": 0.03, "highest_filled_level_eV": -7.12, "orbital_gap_eV": 5.81, "zero_point_energy_kJ_per_mol": 986.4, "entropy_at_298_K_J_per_mol_K": 688, "strongest_harmonic_infrared_bands_[cm⁻¹,km/mol]": [[573, 238], [1071, 1060], [1233, 905], [3127, 270], [3131, 245]], "atoms_Å": "Sc 0.000 0.000 0.000; C -1.790 2.879 -2.167; C -0.677 2.991 -1.131; C -1.130 3.863 0.034; C 0.581 3.571 -1.766; O -0.389 1.713 -0.644; H -1.471 2.240 -2.993; H -2.055 3.858 -2.572; H -2.680 2.438 -1.714; H -1.371 4.875 -0.298; H -2.018 3.432 0.502; H -0.340 3.926 0.785; H 0.403 4.574 -2.158; H 1.383 3.625 -1.027; H 0.916 2.934 -2.587; C -1.846 -3.275 1.447; C -2.423 -2.078 0.701; C -3.450 -1.358 1.569; C -3.066 -2.530 -0.606; O -1.387 -1.189 0.403; H -1.370 -2.947 2.373; H -1.092 -3.772 0.833; H -2.623 -4.001 1.697; H -3.841 -0.487 1.041; H -4.285 -2.014 1.823; H -2.984 -1.019 2.496; H -3.455 -1.667 -1.149; H -3.888 -3.225 -0.424; H -2.326 -3.029 -1.234; C 3.619 -0.378 1.717; C 3.109 -0.927 0.390; C 3.932 -0.363 -0.763; C 3.172 -2.450 0.391; O 1.779 -0.530 0.227; H 3.552 0.712 1.723; H 4.660 -0.661 1.890; H 3.016 -0.766 2.540; H 3.860 0.726 -0.777; H 4.984 -0.641 -0.673; H 3.556 -0.744 -1.714; H 2.789 -2.842 -0.554; H 2.558 -2.849 1.201; H 4.196 -2.806 0.523"}}, {"species": "Sc(OtBu)2", "name": "bis(tert-butoxo)scandium", "formula": "C8H18O2Sc", "spin": "doublet", "⟨S²⟩_in_ωB97M-V": 0.75, "starts_relaxed": {"by the learned potential": 32, "by DFT, until clearly higher": 3}, "in_PBE0-D3(BJ)": {"bonds_to_the_centre": [{"ligand": "OtBu", "count": 2, "distances_Å": {"Sc–O": 1.841}, "bond_order": 1.01, "relaxed_force_constant_N_per_m": 354, "ligand's_intrinsic_charge_e": -0.41}], "angles_degrees": {"O–Sc–O": [122]}, "centre's_charge_e": {"intrinsic": 0.83, "Bader": 1.39}, "centre's_intrinsic_spin_population": 1.01, "dipole_moment_D": 0.65, "highest_filled_level_eV": -4.13, "orbital_gap_eV": 2.65, "zero_point_energy_kJ_per_mol": 658.4, "entropy_at_298_K_J_per_mol_K": 528, "strongest_harmonic_infrared_bands_[cm⁻¹,km/mol]": [[1059, 410], [1080, 149], [1224, 294], [1249, 267], [3133, 214]], "atoms_Å": "Sc 0.000 0.000 0.000; C 2.303 3.371 0.104; C 1.321 2.785 -0.902; C 2.056 2.323 -2.154; C 0.252 3.809 -1.260; O 0.694 1.677 -0.311; H 2.814 4.244 -0.309; H 1.776 3.675 1.010; H 3.054 2.627 0.375; H 2.804 1.570 -1.896; H 2.560 3.157 -2.646; H 1.351 1.880 -2.861; H -0.460 3.378 -1.966; H 0.696 4.697 -1.716; H -0.292 4.113 -0.365; C -0.175 -3.519 -2.172; C 0.281 -2.088 -2.427; C -0.527 -1.467 -3.560; C 1.768 -2.053 -2.756; O 0.061 -1.340 -1.259; H -1.234 -3.535 -1.912; H -0.024 -4.142 -3.055; H 0.389 -3.950 -1.343; H -0.392 -2.024 -4.490; H -1.588 -1.465 -3.308; H -0.209 -0.436 -3.727; H 2.093 -1.024 -2.918; H 2.345 -2.471 -1.929; H 1.985 -2.630 -3.657"}}, {"species": "OtBu", "name": "tert-butoxyl radical", "formula": "C4H9O", "smiles": "CC(C)(C)[O]", "spin": "doublet", "⟨S²⟩_in_ωB97M-V": 0.754}], "run_times": ["search over shapes, conformers and spins, with the learned potential OrbMol-v2, 3 runs (14 to 43 atoms): 17 to 465 s each on 4 vCPUs (AMD EPYC, Intel Xeon).", "PBE0-D3(BJ) relaxations and vibrations, in the DFT code, 2 runs (29 to 43 atoms): 772 to 794 s each on 16 vCPUs (AMD EPYC).", "single points in four functionals, with PBE0's charges and bond orders, in the DFT code, 2 runs (29 to 43 atoms): 386 to 422 s each on 16 vCPUs (AMD EPYC).", "PBE0-D3(BJ) relaxations and vibrations, in the DFT code (14 atoms): 50 s on 4 vCPUs (AMD EPYC).", "single points in four functionals, with PBE0's charges and bond orders, in the DFT code (14 atoms): 85 s on 4 vCPUs (AMD EPYC).", "CCSD(T) in a triple-zeta basis, and MP2 in a quadruple-zeta one, in the DFT code, 2 runs (29 to 43 atoms): 123 to 166 s each on one H200.", "CCSD(T) in a triple-zeta basis, and MP2 in a quadruple-zeta one, in the DFT code (14 atoms): 158 s on 16 vCPUs (AMD EPYC).", "PBE0-D3(BJ) single points of the two unrelaxed fragments, in the DFT code (29 atoms): 28 s on 16 vCPUs (AMD EPYC)."]}